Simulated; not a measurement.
{"formula": "Cu4In", "space_group": "I4/m", "property": "Bader charges", "method": {"name": "r²SCAN, with Bader's analysis of the density", "program": "our DFT code", "known_error": "In our tests on over 100 crystals, our DFT code's and VASP's mean charges of an element differed by 0.01 e in the median, and by about 0.3 e at most, in perchlorates, where our DFT code's match a calculation with all the electrons."}, "notes": ["A Bader charge is not an oxidation state: in a salt it's usually smaller, and in an alloy it also counts how the atoms share the space.", "Our own script averages the atoms' charges, and gives any maximum of the density on a bond between two like atoms of a non-metal or metalloid to those atoms.", "Electrons between the atoms, as in an electride, count as an atom's unless the density has a maximum there."], "values": {"mean_charges_e": {"Cu": -0.09, "In": 0.37}, "mean_basin_volumes_Å3": {"Cu": 12.7, "In": 16.0}}, "structure": {"cell": {"a": 5.99, "c": 3.723}, "sites": [["Cu", "8h", 0.1892, 0.4051, 0], ["In", "2a", 0, 0, 0]], "relaxed_in": "r²SCAN", "starting_structure": "a calculated one from the Alexandria database"}, "ground_state": {"method": "r²SCAN", "program": "our DFT code", "energy_above_hull_meV_per_atom": 40, "magnetic_order": "none"}, "notes_on_the_results": {"notes": ["The remaining notes are on the crystal's structure and ground state.", "The crystal's relaxation began in space group C2/m with 5 atoms in the primitive cell, and ended within 0.03 Å of the higher symmetry of space group I4/m."]}, "run_times": {"this_property": ["Our DFT code, r²SCAN single point with Bader charges (5 atoms, 1,296 k-points): 30 s on 4 vCPUs (AMD EPYC)."]}}